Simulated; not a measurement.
{"material": "PdS₂ on GaSe", "family": "stacked monolayers of unlike semiconductors", "design": {"first": "GaSe", "second": "PdS2"}, "what": "The band offsets of one monolayer on another. The barrier for an electron is the second sheet's conduction edge less the first's, and for a hole the first's valence edge less the second's. Where a sheet's two faces are of different elements, the one named last faces the other sheet. A polar sheet's free structure may be given either way up. No sheet's stability was tested. Structures are Cartesian, in Å.", "method": "The programs are VASP 6.6.1 (our patched build r9) and our DFT code, both without spin polarisation. Each free sheet is relaxed in r²SCAN+rVV10 in VASP, within its structure type, after a rough relaxation in PBEsol. Its band edges against the vacuum are from HSE06 in VASP, plus a shift by spin–orbit coupling. Its r²SCAN edges, which are given for comparison, are also VASP's, without the coupling. For GaSe, the spin–orbit shift is from r²SCAN in VASP. For PdS₂, the spin–orbit shift is from r²SCAN in VASP. A slightly strained common cell gives the spacing, the binding and the dipole that joining makes, which is added to the offsets. The stack is relaxed in r²SCAN+rVV10 in VASP, with no dipole correction, and then in our DFT code, with a dipole correction, to forces of 0.03 eV/Å. Its binding and dipole are from single points in r²SCAN+rVV10 in our DFT code, with a dipole correction and without spin–orbit coupling. The common cell stands for a twisted or incommensurate stack, on which the spacing and binding depend. The sheets' mixing of states and screening of each other are left out, as are excitons, and an alloy is one ordered cell. The check against measurements used only VASP, with spin–orbit shifts from r²SCAN, so the steps in our DFT code are untested against measurement.", "check_against_measurements": {"summary": "No barrier for electrons was scored against a measurement in this family. Five between dichalcogenides of Mo, W or Pt were missed by 0.07 eV on average (Baranowski 2017, Li 2021, Catanzaro 2023, Zhao 2024, Zhang 2025). The one that was found for another sheet, from MoS₂ into BN, is converted from two measurements for holes that disagree (Xing 2020, Huberich 2026), and the calculation is 1.3 eV under their mean. The barrier for holes failed its check, mostly through doubtful measurements that it missed by up to 2.8 eV, as from WSe₂ into SnS₂ (Zribi 2019). It was 0.4 to 0.5 eV too small into BN from three dichalcogenides (Ulstrup 2019, Sushko 2020, Magorrian 2022), and 0.4 too large from MoSe₂ into PbI₂ (Xiao 2020). From WS₂ into GaS it is 0.97 eV, against 0.58 for stoichiometric GaS and 0.92 for a sulphur-poor film (Lu 2021). The least change below is a guess from those misses. No binding energy was checked.", "properties": {"barrier for electrons": {"bar": "unchecked", "least_change_taken_as_resolved": "0.6 eV"}}, "failed": {"barrier for holes": "an error in a change of 1.12 eV, against a bar of 0.35 and 1.07 for predicting no change, mostly through three doubtful measurements among nine"}}, "caution": "Some of these results are doubtful; see the notes after them.", "first": {"name": "GaSe", "formula": "GaSe", "structure_type": "like GaSe, with pairs of bonded cations", "edges_against_the_facing_vacuum_eV": {"r2SCAN": {"valence": -6.069, "conduction": -3.491}, "HSE06": {"valence": -6.356, "conduction": -3.353}, "HSE06_with_spin_orbit_shift": {"valence": -6.333, "conduction": -3.35}}, "edges_in_this_cell's_zone": ["0.28 Å⁻¹ from Γ", "Γ"], "gap_eV": 2.983, "least_direct_gap_eV": 3.05, "vacuum_rise_from_far_to_facing_side_eV": 0.0, "before_relaxing": {"symbols": ["Se", "Ga", "Ga", "Se"], "cell": [[3.7268, 0.0, 0.0], [-1.8634, 3.227503, 0.0], [0.0, 0.0, 18.655148]], "positions": [[0.0, 2.151669, 7.0], [0.0, 0.0, 8.107574], [0.0, 0.0, 10.547574], [0.0, 2.151669, 11.655148]]}, "relaxed": {"symbols": ["Se", "Ga", "Ga", "Se"], "cell": [[3.751026, 0.0, 0.0], [-1.875513, 3.248484, 0.0], [0.0, 0.0, 18.760122]], "positions": [[-0.0, 2.165656, 7.0], [-0.0, 0.0, 8.164081], [-0.0, 0.0, 10.596041], [-0.0, 2.165656, 11.760122]]}}, "second": {"name": "PdS2", "formula": "PdS2", "structure_type": "pentagons, like PdSe₂", "edges_against_the_facing_vacuum_eV": {"r2SCAN": {"valence": -5.717, "conduction": -4.298}, "HSE06": {"valence": -6.219, "conduction": -3.982}, "HSE06_with_spin_orbit_shift": {"valence": -6.212, "conduction": -3.998}}, "edges_in_this_cell's_zone": ["0.41 Å⁻¹ from Γ", "0.81 Å⁻¹ from Γ"], "gap_eV": 2.214, "least_direct_gap_eV": 2.674, "vacuum_rise_from_far_to_facing_side_eV": -0.0, "before_relaxing": {"symbols": ["Pd", "Pd", "S", "S", "S", "S"], "cell": [[5.4168, 0.0, 0.0], [0.0, 5.5388, 0.0], [0.0, 0.0, 15.3176]], "positions": [[0.0, 0.0, 7.6588], [2.7084, 2.7694, 7.6588], [2.112552, -0.636962, 7.0], [-2.112552, 0.636962, 8.3176], [0.595848, 2.132438, 7.0], [-0.595848, -2.132438, 8.3176]]}, "relaxed": {"symbols": ["Pd", "Pd", "S", "S", "S", "S"], "cell": [[5.40475, 0.0, 0.0], [0.0, 5.522563, 0.0], [0.0, 0.0, 15.2937]], "positions": [[0.0, 0.0, 7.64685], [2.702375, 2.761282, 7.64685], [2.150235, 4.914822, 7.0], [3.254515, 0.607741, 8.2937], [0.55214, 2.15354, 7.0], [4.85261, 3.369023, 8.2937]]}}, "alignment": "type I, with both carriers lowest in PdS₂", "barriers_from_first_into_second_eV": {"electron": -0.591, "hole": -0.178}, "stack": {"principal_strains": [[-0.0009, -0.0092], [0.0095, 0.0009]], "spacing_A": 3.262, "rigid_binding_meV_per_A2": 14.13, "rise_of_second_sheet_by_the_dipole_eV": 0.057, "before_relaxing": {"symbols": ["Se", "Ga", "Ga", "Se", "Se", "Ga", "Ga", "Se", "Se", "Ga", "Ga", "Se", "Se", "Ga", "Ga", "Se", "Se", "Ga", "Ga", "Se", "Se", "Ga", "Ga", "Se", "Se", "Ga", "Ga", "Se", "Se", "Ga", "Ga", "Se", "Se", "Ga", "Ga", "Se", "Se", "Ga", "Ga", "Se", "Se", "Ga", "Ga", "Se", "Se", "Ga", "Ga", "Se", "Se", "Ga", "Ga", "Se", "Se", "Ga", "Ga", "Se", "Se", "Ga", "Ga", "Se", "Pd", "Pd", "S", "S", "S", "S", "Pd", "Pd", "S", "S", "S", "S", "Pd", "Pd", "S", "S", "S", "S", "Pd", "Pd", "S", "S", "S", "S", "Pd", "Pd", "S", "S", "S", "S", "Pd", "Pd", "S", "S", "S", "S"], "cell": [[11.149587, 0.0, 0.0], [-5.574793, 16.228341, 0.0], [0.0, 0.0, 23.392822]], "positions": [[3.716529, 10.818894, 7.0], [3.716529, 12.982673, 8.164081], [3.716529, 12.982673, 10.596041], [3.716529, 10.818894, 11.760122], [5.574793, 7.573226, 7.0], [5.574793, 9.737005, 8.164081], [5.574793, 9.737005, 10.596041], [5.574793, 7.573226, 11.760122], [7.433058, 4.327558, 7.0], [7.433058, 6.491336, 8.164081], [7.433058, 6.491336, 10.596041], [7.433058, 4.327558, 11.760122], [9.291322, 1.081889, 7.0], [9.291322, 3.245668, 8.164081], [9.291322, 3.245668, 10.596041], [9.291322, 1.081889, 11.760122], [-0.0, 10.818894, 7.0], [-0.0, 12.982673, 8.164081], [-0.0, 12.982673, 10.596041], [-0.0, 10.818894, 11.760122], [1.858264, 7.573226, 7.0], [1.858264, 9.737005, 8.164081], [1.858264, 9.737005, 10.596041], [1.858264, 7.573226, 11.760122], [3.716529, 4.327558, 7.0], [3.716529, 6.491336, 8.164081], [3.716529, 6.491336, 10.596041], [3.716529, 4.327558, 11.760122], [5.574793, 1.081889, 7.0], [5.574793, 3.245668, 8.164081], [5.574793, 3.245668, 10.596041], [5.574793, 1.081889, 11.760122], [1.858264, 14.064562, 7.0], [7.433058, 0.0, 8.164081], [7.433058, 0.0, 10.596041], [1.858264, 14.064562, 11.760122], [-3.716529, 10.818894, 7.0], [-3.716529, 12.982673, 8.164081], [-3.716529, 12.982673, 10.596041], [-3.716529, 10.818894, 11.760122], [-1.858264, 7.573226, 7.0], [-1.858264, 9.737005, 8.164081], [-1.858264, 9.737005, 10.596041], [-1.858264, 7.573226, 11.760122], [-0.0, 4.327558, 7.0], [-0.0, 6.491336, 8.164081], [-0.0, 6.491336, 10.596041], [-0.0, 4.327558, 11.760122], [1.858264, 1.081889, 7.0], [1.858264, 3.245668, 8.164081], [1.858264, 3.245668, 10.596041], [1.858264, 1.081889, 11.760122], [-1.858264, 14.064562, 7.0], [3.716529, 0.0, 8.164081], [3.716529, 0.0, 10.596041], [-1.858264, 14.064562, 11.760122], [5.574793, 14.064562, 7.0], [0.0, 0.0, 8.164081], [0.0, 0.0, 10.596041], [5.574793, 14.064562, 11.760122], [0.31, 10.988894, 15.745972], [3.097397, 8.284171, 15.745972], [5.271305, 8.83679, 16.392822], [0.923489, 7.731551, 15.099122], [2.483907, 10.436274, 16.392822], [3.710886, 6.132067, 15.099122], [5.884793, 10.988894, 15.745972], [-2.477396, 8.284171, 15.745972], [-0.303489, 8.83679, 16.392822], [6.498282, 7.731551, 15.099122], [-3.090886, 10.436274, 16.392822], [9.285679, 6.132067, 15.099122], [0.31, 5.579447, 15.745972], [3.097397, 2.874724, 15.745972], [5.271305, 3.427343, 16.392822], [0.923489, 2.322104, 15.099122], [2.483907, 5.026827, 16.392822], [3.710886, 0.72262, 15.099122], [5.884793, 5.579447, 15.745972], [8.672191, 2.874724, 15.745972], [-0.303489, 3.427343, 16.392822], [6.498282, 2.322104, 15.099122], [8.058701, 5.026827, 16.392822], [9.285679, 0.72262, 15.099122], [0.31, 0.17, 15.745972], [-2.477396, 13.693618, 15.745972], [-0.303489, 14.246237, 16.392822], [6.498282, 13.140998, 15.099122], [-3.090886, 15.845721, 16.392822], [-1.863907, 11.541514, 15.099122], [5.884793, 0.17, 15.745972], [3.097397, 13.693618, 15.745972], [5.271305, 14.246237, 16.392822], [0.923489, 13.140998, 15.099122], [2.483907, 15.845721, 16.392822], [3.710886, 11.541514, 15.099122]]}, "relaxed": {"symbols": ["Se", "Ga", "Ga", "Se", "Se", "Ga", "Ga", "Se", "Se", "Ga", "Ga", "Se", "Se", "Ga", "Ga", "Se", "Se", "Ga", "Ga", "Se", "Se", "Ga", "Ga", "Se", "Se", "Ga", "Ga", "Se", "Se", "Ga", "Ga", "Se", "Se", "Ga", "Ga", "Se", "Se", "Ga", "Ga", "Se", "Se", "Ga", "Ga", "Se", "Se", "Ga", "Ga", "Se", "Se", "Ga", "Ga", "Se", "Se", "Ga", "Ga", "Se", "Se", "Ga", "Ga", "Se", "Pd", "Pd", "S", "S", "S", "S", "Pd", "Pd", "S", "S", "S", "S", "Pd", "Pd", "S", "S", "S", "S", "Pd", "Pd", "S", "S", "S", "S", "Pd", "Pd", "S", "S", "S", "S", "Pd", "Pd", "S", "S", "S", "S"], "cell": [[11.149587, 0.0, 0.0], [-5.574793, 16.228341, 0.0], [0.0, 0.0, 23.437365]], "positions": [[3.798942, 10.828112, 7.047558], [3.801806, 12.989164, 8.210463], [3.803093, 12.993031, 10.639712], [3.812144, 10.823854, 11.790946], [5.664692, 7.577863, 7.05064], [5.665969, 9.742954, 8.203112], [5.66592, 9.741856, 10.62603], [5.640582, 7.573564, 11.773159], [7.513793, 4.345951, 7.035628], [7.523088, 6.493218, 8.224299], [7.525083, 6.488205, 10.657483], [7.518003, 4.339508, 11.846412], [9.373005, 1.108263, 7.040121], [9.377313, 3.274767, 8.204544], [9.378884, 3.292957, 10.635833], [9.389896, 1.121191, 11.752982], [0.080929, 10.841857, 7.069355], [0.087711, 12.991422, 8.256682], [0.091036, 12.992707, 10.698788], [0.10119, 10.82646, 11.862244], [1.940127, 7.586859, 7.0474], [1.940276, 9.743061, 8.218431], [1.941153, 9.743938, 10.64701], [1.963425, 7.575964, 11.794827], [3.80357, 4.323139, 7.036491], [3.798189, 6.479988, 8.197661], [3.797378, 6.46288, 10.622382], [3.802641, 4.316555, 11.827608], [5.655747, 1.091535, 7.057006], [5.665604, 3.25419, 8.220093], [5.667936, 3.249081, 10.655028], [5.662775, 1.073494, 11.793188], [1.934377, 14.067659, 7.051002], [7.522563, 0.002422, 8.2035], [7.527194, -0.000353, 10.628739], [1.967388, 14.091071, 11.834768], [7.527521, 10.839682, 7.056375], [-3.631499, 12.988017, 8.24611], [-3.635981, 12.988569, 10.686911], [7.493983, 10.823699, 11.852311], [-1.772913, 7.601779, 7.06978], [-1.773746, 9.759036, 8.245765], [-1.774281, 9.7683, 10.681347], [-1.770829, 7.601184, 11.823484], [0.090195, 4.349563, 7.035914], [0.085354, 6.499678, 8.221351], [0.08552, 6.501535, 10.653611], [0.086726, 4.355122, 11.838932], [1.953743, 1.097534, 7.039429], [1.939383, 3.254775, 8.215252], [1.93546, 3.254731, 10.651469], [1.930501, 1.083647, 11.792486], [-1.770149, 14.063338, 7.069493], [3.797659, -0.003541, 8.221867], [3.795486, -0.015438, 10.651734], [-1.777106, 14.07499, 11.870534], [5.668639, 14.063657, 7.043364], [0.087457, 0.006317, 8.181449], [0.086249, 0.008844, 10.601033], [5.642844, 14.105862, 11.809692], [0.169929, 10.960586, 15.824206], [2.954847, 8.281124, 15.729211], [5.108282, 8.806091, 16.449992], [0.776423, 7.769389, 15.052674], [2.324008, 10.392818, 16.48317], [3.598003, 6.181039, 14.976938], [5.744766, 10.96003, 15.842893], [-2.61402, 8.274849, 15.768399], [-0.445786, 8.794638, 16.418128], [6.372052, 7.754571, 15.146573], [-3.232722, 10.404275, 16.463883], [-2.022939, 6.149323, 15.019935], [0.16336, 5.575314, 15.55031], [2.952642, 2.850159, 15.502155], [5.090288, 3.425982, 16.212928], [0.771937, 2.273222, 14.896353], [2.325609, 4.990125, 16.147417], [3.603265, 0.673856, 14.977637], [5.744925, 5.573201, 15.630764], [8.533333, 2.850725, 15.618132], [-0.435011, 3.420462, 16.180744], [6.375232, 2.281172, 15.015933], [7.906649, 4.987501, 16.274129], [9.119134, 0.663794, 15.076745], [0.165185, 0.147327, 15.63668], [-2.619037, 13.679713, 15.748244], [-0.469911, 14.257745, 16.407463], [6.36251, 13.08685, 15.174074], [-3.240347, 15.853274, 16.2806], [-1.991989, 11.515643, 15.183786], [5.747649, 0.148743, 15.703145], [2.956633, 13.685325, 15.8246], [5.133849, 14.266847, 16.405345], [0.794443, 13.104531, 15.19455], [2.324567, 15.844912, 16.426393], [3.573472, 11.534244, 15.243368]]}}, "notes_on_the_results": {"warnings": ["One barrier is too near zero for this method to settle the type of alignment.", "In this cell PdS₂ ripples by 0.3 Å from crest to trough, in r²SCAN+rVV10. The spacing is between the faces' mean heights, and the binding is against the sheets held in that shape."]}, "run_times": ["relaxation in r²SCAN+rVV10, in our DFT code (96 atoms): 137 s on 16 vCPUs (AMD EPYC).", "single point in r²SCAN+rVV10, in our DFT code, 3 runs (36 to 96 atoms): 32 to 73 s each on 16 vCPUs (AMD EPYC, Intel Xeon)."]}